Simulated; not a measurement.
{"formula": "Sn2Te5", "space_group": "C2/m", "property": "quasiparticle band gap", "method": {"name": "G₀W₀ from HSE06, without phonons or spin–orbit coupling, but for the values that name the coupling", "program": "dft", "known_error": "In our tests on six crystals whose gaps in r²SCAN are too narrow to start from, G₀W₀ from HSE06 without spin–orbit coupling was 0.1 to 0.5 eV wider than the measured gap."}, "notes": ["For the gap with spin–orbit coupling, each band edge is moved as the coupling moves it in r²SCAN.", "The DFT code gives the quasiparticle levels, and our own scripts extrapolate them in plane waves and k-points and interpolate them onto a denser mesh of k-points.", "Coordinates of k are in the reciprocal axes of the conventional cell."], "values": {"band_gap_eV": 0.46, "gap_type": "indirect", "valence_top_at": "zone-boundary point k = (0, 0, 0.5)", "conduction_bottom_at": "zone-boundary point k = (1, 0, 0)", "least_direct_gap_eV": 0.85, "least_direct_gap_at": "zone-boundary point k = (0, 0, 0.5)", "numerical_error_eV": 0.08, "quasiparticle_weight_at_valence_top": 0.77, "quasiparticle_weight_at_conduction_bottom": 0.76, "gap_between_the_same_states_in_HSE06_eV": 0.41, "gap_between_the_same_states_with_bare_exchange_eV": 3.8, "band_gap_with_spin_orbit_eV": 0.41, "least_direct_gap_with_spin_orbit_eV": 0.83}, "structure": {"cell": {"a": 14.419, "b": 4.288, "c": 9.673, "beta": 124.97}, "sites": [["Sn", "4i", 0.3779, 0, 0.6386], ["Te", "2a", 0, 0, 0], ["Te", "4i", 0.1191, 0, 0.5709], ["Te", "4i", 0.3899, 0, 0.0872]], "relaxed_in": "r²SCAN+rVV10", "starting_structure": "a calculated one from the Alexandria database"}, "ground_state": {"method": "r²SCAN+rVV10", "program": "dft", "energy_above_hull_meV_per_atom": 74, "band_gap_eV": 0.17, "band_gap_with_spin_orbit_eV": 0.12, "magnetic_order": "none"}, "notes_on_the_results": {"notes": ["On 24 k-points, with the screening and the empty bands cut off at 100 eV, G₀W₀'s gap is an unconverged 0.48 eV. Extrapolating the mesh, from 12 and 24 points, changes that by −0.05 eV. Extrapolating the basis, by runs with harder PAW files and cutoffs of up to 260 eV on a coarser mesh, and by a remainder that is fitted to higher cutoffs in small cells, changes it by +0.03 eV. The numerical error is about ±0.08 eV, mostly from the basis."]}, "run_times": {"this_property": ["G₀W₀@HSE06 quasiparticle energies with their ground state, 2 runs (7 atoms, 610 bands, 100 eV screening cutoff): 28 s (3 k-points) and 81 s (12 k-points) on 4 vCPUs (Intel Xeon).", "G₀W₀@HSE06 quasiparticle energies with their ground state, 4 runs (7 atoms): from 18 s (3 k-points, 661 bands, 105 eV screening cutoff) to 51 s (3 k-points, 2,395 bands, 260 eV screening cutoff) on 16 vCPUs (AMD EPYC), summing to 2.1 min.", "r²SCAN+rVV10 single point with band energies (7 atoms, 108 k-points, bands at 8 k-points): 16 s on 4 vCPUs (Intel Xeon Platinum 8488C).", "r²SCAN single point, 2 runs (7 atoms): 7 s (180 k-points) and 10 s (48 k-points) on 4 vCPUs.", "r²SCAN single point with band energies, 2 runs (7 atoms, 108 k-points): 18 s (bands at 27 k-points) and 40 s (bands at 169 k-points) on 4 vCPUs (Intel Xeon Platinum 8375C).", "r²SCAN+SOC single point with band energies (7 atoms, 81 k-points, with a search for the band edges over many further k-points): 15 s on 16 vCPUs (AMD EPYC).", "Together these used 51 vCPU-minutes."]}}